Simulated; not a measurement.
{"step": "Hf(HCl)(NH)* → Hf(NH)* + HCl*", "face": "HfN(100)", "about": "Part of a network of reactions for the thermal atomic layer deposition of HfN on itself. The slab was cut from the crystal at rev-vdW-DF2's lattice (a = 4.529 Å), and is 6.9 Å thick, with its lowest 50% of atoms held and Hf and N outermost. In rev-vdW-DF2 it had the lowest surface energy of 6 endings with the film's own formula, of 6 low-index faces that aren't polar, each in its smallest cell. In rev-vdW-DF2's tests of this slab with Cl, CO and an adatom, a finer k-mesh than the energies' moved an energy of adsorption by up to 0.02 eV (1.1%), a wider cell (where the site was the same) by 0.01 eV (0.6%), and more held layers by 0.07 eV (3.0%), where the percentages are of those energies' mean size. Its low work function can bring the program's warning of density in the vacuum, but 7.5 Å more vacuum moved the energies of NH₃, NH₂ and Br by at most 0.001 eV (0.1% of their binding). Vibrations are taken on a rigid slab, so by the reduced mass the stretch of a bond to one of its N, other than H's, can be a quarter or more too low.", "method": "Plane-wave PAW DFT in our DFT code. rev-vdW-DF2 made the structures and vibrations, from starts that learned potentials proposed, and r²SCAN+rVV10, optB88-vdW and RPBE are single points on those structures. optB88-vdW is close kin to rev-vdW-DF2, so their agreement shows little, and RPBE has no dispersion, so it binds large fragments too weakly. A star marks what is adsorbed. Each fragment is alone in its cell on a clean face, where a film that grows is crowded and rough. Energies are electronic, with no zero-point energy unless they say so. The slab is Hf40N40, with its lowest 40 atoms held, in a cell of 1.03 nm² by 25 Å, with a dipole correction. Its k-mesh is 2×2 shifted for structures and 3×3 for energies, which are extrapolated from a Gaussian smearing of 0.2 eV. Each energy had a search for lower electronic states. rev-vdW-DF2's also tested for a magnet, and the other methods have spin only where it found one. Wavenumbers are with the slab held still, so by the reduced mass the stretch of a bond to one of its atoms is too low, by up to about half where that atom is much the lighter. Reactants and products are each at their lowest found, and apart, from runs that aren't among those timed here. Atoms count as bonded within 1.22 times the sum of their covalent radii plus 0.1 Å, and hollows of different stacking aren't told apart.", "search": "The learned potential PET-MAD began 18 scans and 40 guesses with the bonds half made, and refined the lowest, which it also tried at 24 other places. Another learned potential climbed from 32 copies of the lowest tops. DFT tried 2 of the lowest paths, and a lower one may exist. Moves between sites and conformers are taken to be faster than the step. One calculator jumped between all these structures, which is the likely cause of any warning on its trajectory's energy.", "known_errors": ["Against 15 barriers of small molecules on Ru, Rh, Ir and NiAl, derived from measurements (three are those of functionals that match molecular beams, one of them RPBE), the mean absolute error was 0.41 eV (46% of the mean size) in rev-vdW-DF2, 0.50 (55%) in r²SCAN+rVV10, 0.35 (39%) in optB88-vdW and 0.16 (18%) in RPBE. On average rev-vdW-DF2 put the 7 from the gas 0.56 eV (77%) too low, the 5 splittings on the surface 0.29 eV (31%) too low and the 3 recombinations 0.28 eV (22%) too high. In rev-vdW-DF2, 29 differences between them of over 0.2 eV (0.87 on average) were 58% off, and 86% had the right sign. So rev-vdW-DF2 missed our pass mark (0.2 eV and 25%, with differences under 50% off and 85% right in sign). RPBE met it. Trends between faces are barely tested. No measured case had a halogen, a precursor or a large ligand, or was on Mo or a silicide.", "In all 26 whole reactions that were checked against tabulated enthalpies (of metal halides, carbonyls and RuO₄), all four methods put the way from the gaseous precursor to the film too far uphill, by a mean 1.6 to 1.9 eV a molecule (47% to 57% of the mean size). Their spread doesn't show this error, and how it's shared among the steps is unknown.", "A random 162 steps were searched again on PET-MAD alone, about three times as hard and from another seed. In rev-vdW-DF2 its top was over 0.1 eV lower (about 14% of a typical barrier) in 24, and that much higher in 11. Only 10 of the lower ones were converged saddles that lead to the products, and those were at most 0.5 eV lower.", "As a test of the program alone, VASP made r²SCAN+rVV10 single points on the same structures for 1099 steps of smaller fragments without spin. Its barriers differed from our DFT code's by a mean 0.004 eV (0.6% of their mean size), and by at most 0.03."], "outcome": "On the lowest proposed path DFT couldn't converge this step's saddle, so the barrier is only an estimate, which may be too high or too low. The top is no stationary point: DFT relaxed it with its reacting coordinates held where PET-MAD's path was highest, and with springs on any other bond within the adsorbate that was about to part. Its distances from the slab were held too, as a first relaxation slid away from that point or was otherwise unsound. ", "in_rev-vdW-DF2": {"apart": {"Hf(HCl)(NH)*": "Hf to 4 Hf and 1 N; N to 2 Hf", "Hf(NH)*": "Hf to 4 Hf and 1 N; N to 1 Hf"}, "at_the_top": {"bonds_to_the_slab_Å": {"Hf1–N(s)": [2.09], "Hf1–Hf(s)": [3.08, 3.1, 3.2, 3.22], "N4–Hf(s)": [2.13]}, "own_bonds_Å": {"Cl2–H3": 1.31, "Hf1–N4": 1.96, "N4–H5": 1.02}, "bader_charge_e": -0.31, "bader_charges_e": {"Hf1": 0.94, "Cl2": -0.37, "H3": 0.24, "N4": -1.46, "H5": 0.35}, "work_function_eV": {"clean": 2.87, "with_it": 2.65}, "d_band_centre_of_the_bonded_atoms_when_clean_eV": 1.44, "largest_move_of_a_slab_atom_Å": 0.21, "wavenumbers_cm-1": "46i 20 42 57 81 107 151 156 218 231 408 513 646 2503 3412", "structure_Å": "Hf1 0.00 0.00 2.10; Cl2 2.82 1.96 3.18; H3 3.27 2.61 4.23; N4 -0.93 -1.72 2.16; H5 -1.25 -2.27 2.96; Hf(s) -2.14 1.10 -0.05; Hf(s) 0.96 2.12 -0.10; Hf(s) 2.01 -0.99 -0.04; Hf(s) -1.11 -2.04 0.06; N(s) -0.08 0.02 0.01"}}, "notes": ["HCl* has no energy, as it relaxed to Cl* + H*.", "In rev-vdW-DF2, r²SCAN+rVV10, optB88-vdW, RPBE the top lies below the reactants or the products, so the barrier is at least the rise to the higher of those."], "run_times": ["a search for a fragment's poses with the learned potential PET-MAD (85 atoms): 656 s on 16 vCPUs (Intel Xeon).", "a search for a step's saddles with the learned potential PET-MAD (85 atoms): 953 s on 16 vCPUs (AMD EPYC).", "rev-vdW-DF2 search for a saddle and its ends in our DFT code, with the learned potential PET-MAD choosing the steps, 2 runs (85 atoms): 6,599 to 6,624 s each on 16 vCPUs (AMD EPYC, Intel Xeon).", "rev-vdW-DF2 relaxation of a slab in our DFT code (80 atoms): 41 s on 16 vCPUs (AMD EPYC).", "rev-vdW-DF2 single point on a slab in our DFT code, with a search for lower electronic states, 3 runs (80 to 85 atoms): 50 to 641 s each on 16 vCPUs (AMD EPYC, Intel Xeon).", "r²SCAN+rVV10 single point on a slab in our DFT code, with a search for lower electronic states, 2 runs (80 to 85 atoms): 185 to 198 s each on 16 vCPUs (AMD EPYC).", "optB88-vdW single point on a slab in our DFT code, with a search for lower electronic states, 2 runs (80 to 85 atoms): 68 to 87 s each on 16 vCPUs (AMD EPYC).", "RPBE single point on a slab in our DFT code, with a search for lower electronic states, 2 runs (80 to 85 atoms): 60 to 65 s each on 16 vCPUs (AMD EPYC).", "searches for saddles and their ends with a learned potential, and not DFT (85 atoms): 30 s on one shared H100.", "rev-vdW-DF2 relaxation of a held top in our DFT code, with the learned potential PET-MAD choosing the steps (85 atoms): 110 s on 16 vCPUs (AMD EPYC).", "rev-vdW-DF2 force constants of an adsorbate by finite differences in our DFT code (85 atoms): 540 s on 16 vCPUs (AMD EPYC)."]}